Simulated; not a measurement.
{"formula": "C13H14FeO5", "space_group": "P-1", "property": "Bader charges", "method": {"name": "r²SCAN+rVV10, with Bader's analysis of the density", "program": "our DFT code", "known_error": "In our tests on over 100 crystals, our DFT code's and VASP's mean charges of an element differed by 0.01 e in the median, and by about 0.3 e at most, in perchlorates, where our DFT code's match a calculation with all the electrons."}, "notes": ["Sites are numbered by element in the order of the structure's list, and are given only where an element's atoms differ by 0.05 e or more.", "A Bader charge is not an oxidation state: in a salt it's usually smaller, and in an alloy it also counts how the atoms share the space.", "Our own script averages the atoms' charges, and gives any maximum of the density on a bond between two like atoms of a non-metal or metalloid to those atoms.", "The remaining notes are on the crystal's structure and ground state.", "In a crystal of molecules, the gap in r²SCAN+rVV10 was typically 35 to 45% narrower than by G₀W₀ in our tests."], "structure": {"cell": {"a": 5.992, "b": 7.369, "c": 14.678, "alpha": 78.05, "beta": 89.88, "gamma": 78.69}, "sites": [["Fe", "2i", 0.1358, 0.1479, 0.2318], ["H", "2i", 0.05, 0.2947, 0.5175], ["H", "2i", 0.054, 0.7879, 0.2268], ["H", "2i", 0.1487, 0.3176, 0.6278], ["H", "2i", 0.1701, 0.0908, 0.6023], ["H", "2i", 0.1775, 0.9658, 0.4659], ["H", "2i", 0.1705, 0.387, 0.9601], ["H", "2i", 0.2297, 0.4851, 0.352], ["H", "2i", 0.3243, 0.5075, 0.4625], ["H", "2i", 0.3284, 0.1533, 1.0066], ["H", "2i", 0.427, 0.1645, 0.3761], ["H", "2i", 0.4411, 0.8169, 0.4608], ["H", "2i", 0.3909, 0.9263, 0.7675], ["H", "2i", 0.4686, 0.3448, 0.9889], ["H", "2i", 0.4846, 0.5679, 0.3626], ["C", "2i", 0.0364, 0.8451, 0.8663], ["C", "2i", 0.0635, 0.2321, 0.5921], ["C", "2i", 0.0665, 0.7722, 0.691], ["C", "2i", 0.1587, 0.8524, 0.2659], ["C", "2i", 0.1739, 0.7746, 0.3709], ["C", "2i", 0.2167, 0.3631, 0.1818], ["C", "2i", 0.2919, 0.9019, 0.418], ["C", "2i", 0.313, 0.5713, 0.388], ["C", "2i", 0.3329, 0.2899, 0.9612], ["C", "2i", 0.3546, 0.9046, 0.2213], ["C", "2i", 0.3683, 0.0562, 0.348], ["C", "2i", 0.3855, 0.2651, 0.8648], ["C", "2i", 0.4688, 0.0153, 0.2648], ["O", "2i", 0.1521, 0.8473, 0.9284], ["O", "2i", 0.1913, 0.7177, 0.6385], ["O", "2i", 0.2697, 0.5015, 0.1459], ["O", "2i", 0.2763, 0.3466, 0.7943], ["O", "2i", 0.4195, 0.8677, 0.1345]], "relaxed_in": "r²SCAN+rVV10", "starting_structure": "a measured one from the Crystallography Open Database"}, "values": {"mean_charges_e": {"Fe": 0.84, "H": 0.04, "C": 0.36, "O": -1.21}, "charges_of_unlike_sites_e": {"H1": 0.01, "H2": 0.09, "H3": 0.03, "H4": 0.0, "H5": 0.02, "H6": 0.05, "H7": 0.0, "H8": 0.01, "H9": 0.09, "H10": 0.06, "H11": 0.02, "H12": 0.09, "H13": 0.08, "H14": 0.04, "C1": 0.97, "C2": -0.03, "C3": 0.98, "C4": -0.12, "C5": 0.11, "C6": 0.98, "C7": 0.03, "C8": -0.03, "C9": -0.02, "C10": 0.38, "C11": -0.13, "C12": 1.61, "C13": -0.1, "O1": -1.21, "O2": -1.21, "O3": -1.21, "O4": -1.23, "O5": -1.17}, "mean_basin_volumes_Å3": {"Fe": 9.1, "H": 6.5, "C": 8.7, "O": 18.5}}, "ground_state": {"method": "r²SCAN+rVV10", "program": "our DFT code", "energy_above_hull_meV_per_atom": 218, "magnetic_order": "none"}, "notes_on_the_results": {"notes": ["The remaining notes are on the crystal's structure and ground state.", "Its volume ends 6% smaller than in the measured structure from which it began. The calculation leaves out thermal and zero-point expansion."]}, "run_times": {"this_property": ["Our DFT code, r²SCAN+rVV10 single point with Bader charges (66 atoms, 72 k-points): 59 s on 16 vCPUs (Intel Xeon)."]}}